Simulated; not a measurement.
{"formula": "Rb2U3S6", "space_group": "C2/m", "property": "band gap", "method": {"name": "HSE06, without phonons or spin–orbit coupling", "program": "dft", "known_error": "We have no test on such magnets, and in our tests on four magnetic dioxides of actinides HSE06 missed the measured gap by 0.3 eV on average."}, "notes": ["The least direct gap is taken within one spin.", "HSE06's band edges were sought on its k-mesh, at points where the ground state's bands lie at or near their edges, and where its own levels pointed to a narrower gap. So a place that symmetry doesn't fix is usually taken from those bands, and is only rough.", "HSE06 with spin–orbit coupling isn't set up here for magnets.", "Spin–orbit coupling, which is left out, splits a partly filled f shell, and may change this gap markedly.", "Coordinates of k are in the reciprocal axes of the conventional cell.", "The remaining notes are on the crystal's structure and ground state.", "A partly filled 5f shell has several states in r²SCAN, and a calculation can end in one that is up to 0.1 eV per atom above the lowest, with another gap and another ranking of the magnetic orders.", "The ground state's moments on uranium are the spins alone, without the orbital moments that spin–orbit coupling brings. The real moments on uranium, and their order, may be quite different, or they may vanish.", "r²SCAN puts the filled 5f levels of uranium too high and the empty ones too low, which can close a gap, and then makes its magnetic order unreliable.", "r²SCAN+rVV10 can give a metal moments that are too large, or that the real one lacks, and can choose the wrong order."], "caution": "The crystal's structure or ground state is in some doubt; see the notes after the results.", "structure": {"cell": {"a": 7.083, "b": 12.329, "c": 8.064, "beta": 106.97}, "sites": [["Rb", "4g", 0, 0.1667, 0], ["U", "2c", 0, 0, 0.5], ["U", "4h", 0, 0.3341, 0.5], ["S", "4i", 0.2671, 0, 0.3093], ["S", "8j", 0.2298, 0.1676, 0.69]], "relaxed_in": "r²SCAN+rVV10", "starting_structure": "a calculated one from the Alexandria database"}, "values": {"band_gap_eV": 0.32, "gap_type": "indirect", "valence_top_at": "near k = (0.3, 0.5, −0.44)", "conduction_bottom_at": "zone-boundary point k = (0.5, 0.5, −0.5)", "least_direct_gap_eV": 0.4, "least_direct_gap_at": "zone-boundary point k = (0.5, 0.5, −0.5)", "band_gap_with_spin_orbit_eV": null}, "ground_state": {"method": "r²SCAN+rVV10", "program": "dft", "energy_above_hull_meV_per_atom": 9, "band_gap_eV": 0.0, "band_gap_with_spin_orbit_eV": 0.0, "magnetic_order": "ferromagnetic", "kind_of_order_is_decided_in_this_method": false}, "notes_on_the_results": {"notes": ["Both edges belong to the majority spin.", "HSE06 was started in more than one way, since it can stay in whichever state of an open shell it begins with.", "The run that is given began from a filling of the orbitals that a search in PBEsol+U had found, with a U on the d or f orbitals in its semilocal first stage alone.", "It ends 3.4 meV per atom below the state that HSE06 reaches from r²SCAN+rVV10's moments alone, on the same structure.", "The remaining notes are on the crystal's structure and ground state.", "The magnetic order is undecided, since an order that lay near or below parallel spins in rougher runs has no final run on this structure.", "A distortion to a lower symmetry strains the crystal by up to 0.5% and shifts atoms by up to 0.01 Å, which is averaged out in the structure that is given."]}, "run_times": {"this_property": ["HSE06 single point with band energies, 3 runs (11 atoms, 48 k-points, spin-polarised): from 17 min (bands at 8 k-points) to 50 min (bands at 11 k-points) on 32 vCPUs (Intel Xeon), summing to 91 min.", "PBEsol+U single point, 2 runs (11 atoms, 8 k-points, spin-polarised): 9 s to 2.0 min each on 4 vCPUs (AMD EPYC).", "PBEsol+U search for the lowest filling of the orbitals (11 atoms, 8 k-points, spin-polarised, light settings): 2.8 min on 4 vCPUs (AMD EPYC).", "Together these used 49 vCPU-hours."]}}